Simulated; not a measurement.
{"formula": "K5Na(S2O6)2Cl2", "space_group": "P4/mnc", "property": "spin–orbit splittings at the band edges", "method": {"name": "r²SCAN with spin–orbit coupling", "program": "dft", "known_error": "In our tests on 11 semiconductors with no atom heavier than tellurium, r²SCAN's split-off energies were typically 5% under the measured ones (in Carrier and Wei, arXiv:cond-mat/0403409), while its gaps are usually too narrow, and its spin splittings have had only one test against measurement (Sakano et al., arXiv:1205.3005)."}, "notes": ["The bands, and so the gap, were made self-consistent with spin–orbit coupling, with no atom moved.", "The crystal has an inversion, which with time reversal keeps every level twofold, so no band's spins are split.", "Coordinates of k are in the reciprocal axes of the conventional cell.", "The remaining notes are on the crystal's structure and ground state.", "The gap in r²SCAN is typically 20 to 30% too narrow, by our tests."], "structure": {"cell": {"a": 8.511, "c": 11.563}, "sites": [["K", "2a", 0, 0, 0], ["K", "8g", 0.1843, 0.6843, 0.25], ["Na", "2b", 0, 0, 0.5], ["S", "8h", 0.1039, 0.4288, 0], ["Cl", "4e", 0, 0, 0.2644], ["O", "8h", 0.2299, 0.5451, 0], ["O", "16i", 0.0926, 0.3355, 0.1058]], "relaxed_in": "r²SCAN", "starting_structure": "a calculated one from the Materials Project"}, "values": {"r²SCAN_gap_without_the_coupling_eV": 6.26, "r²SCAN_gap_with_the_coupling_eV": 6.23, "valence_top_at": "Γ", "conduction_bottom_at": "near k = (0.17, 0.17, 0)", "valence_spin_splitting_meV": 0, "valence_spin_splitting_coefficient_α_eV_Å": 0, "conduction_spin_splitting_meV": 0, "conduction_spin_splitting_coefficient_α_eV_Å": 0}, "ground_state": {"method": "r²SCAN", "program": "dft", "energy_above_hull_meV_per_atom": 18, "magnetic_order": "none"}, "notes_on_the_results": {"notes": ["Without the coupling, neither edge is a threefold level that lies clear of the other bands, so no split-off energy is given."]}, "run_times": {"this_property": ["r²SCAN+SOC single point with band energies (48 atoms, 18 k-points, with a search for the band edges over many further k-points): 39 s on 16 vCPUs (AMD EPYC)."]}}